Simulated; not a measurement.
{"material": "amorphous SiO₂/largely crystalline HfO₂ with an oxide layer of 50% Lu and 50% P", "family": "dipole layers between amorphous silica and largely crystalline hafnia", "design": {"dopant": "P", "codopant": "Lu", "share": 50}, "added_cations_1e14_per_cm2": {"Lu": 3.63, "P": 3.63}, "method": "Learned potentials made this structure. NEP89 quenched the two films, and PET-MAD relaxed them, and then, with every mass set to 25 u, melted the middle of the stack at 5000 K, held it at 3200 K for 4.5 ps, cooled it to 1400 K in 9 ps and then to 100 K, and relaxed it. r²SCAN at 500 eV (PAW, Γ point, dipole correction) then relaxed it for up to 12 steps, towards 0.12 eV/Å. Atoms tagged 0 stayed where the potentials put them, and those tagged 2 moved as one body. The undoped stacks' and crystalline oxides' values were calculated beforehand in the DFT code, with the same PAW files. A threshold shift is the vacuum step of a blank, which is the same stack with a layer of HfO₂, less this stack's. In trials with P alone, no chain of bonds joined the silica to the hafnia in 3 of 16 cells. The shift of such a cell is that of two separate faces with the oxide between them, and not of a bonded gate stack.", "check_against_measurements": "This method missed its check: for six elements, differences between mean shifts were 0.32 V off, where 0.25 was allowed and predicting no change gives 0.44. That supports a large change's direction, and not its size. The other quantities are unchecked. No measured shift was compared for Lu. No measured shift was compared for P.", "limits": "There is no silicon channel, gate metal or fixed charge, and the layer was put at the interface by hand. The potentials have no explicit long-range electrostatics. PET-MAD's energies favour large dipoles more than r²SCAN's do, so it probably exaggerates differences between layers. The slab's free faces can set its gap. The melt's height is fixed by an assumed volume for each oxide, which the added thickness mostly repeats.", "note": "This is one small glass. Its step scatters from glass to glass by 0.6 to 1.2 V, depending on the layer, so only the mean of many is a prediction. A state's shares are as the DFT code divides it among the atoms, and another division would give other shares.", "zero_of_the_shifts": "The blank only adds HfO₂ to HfO₂, which should shift nothing, yet its vacuum step lies 0.26 ± 0.05 V from that of the stack with no layer, for an unknown cause. So the zero of these shifts is unsure by about that much, and those from the blank were mostly more negative than the measured ones.", "threshold_shift_of_all_cells_V": {"mean": -0.295, "standard_error": 0.094, "cells": 126, "mean_from_the_stack_with_no_layer": -0.034}, "r2SCAN": {"vacuum_step_hafnia_less_silica_eV": -1.706, "slab_gap_eV": 4.03, "highest_filled_state_shares": {"O": 0.86, "Si": 0.03, "Hf": 0.0, "P": 0.0, "Lu": 0.11}, "lowest_empty_state_shares": {"O": 0.4, "Si": 0.0, "Hf": 0.6, "P": 0.0, "Lu": 0.0}, "threshold_shift_V": -0.293, "largest_force_left_eV_per_angstrom": 3.083, "dopants": {"Lu": {"effective_coordination_number": 4.61, "oxygen_bond_angstrom": 2.144, "share_of_its_oxygens_on_Si": 0.11, "share_of_its_oxygens_on_Hf": 0.53}, "P": {"effective_coordination_number": 3.95, "oxygen_bond_angstrom": 1.538, "share_of_its_oxygens_on_Si": 0.0, "share_of_its_oxygens_on_Hf": 0.56}}, "Si_O_Si_bridges": 47, "oxygens_on_one_Si": 2, "O_O_bonds": 0}, "HSE06_on_that_structure": {"vacuum_step_hafnia_less_silica_eV": -1.826, "slab_gap_eV": 5.205}, "structure_from_the_learned_potentials": {"cell_angstrom": [10.5, 10.5, 30.0], "elements": "O O O O Si O O Si O O O Si O O Si O O Si O O O O O O O O O O Si O Si O Si O O Si O Si O O O O Si O Si O O Si O O Si Si Si O O Si O O O O O Si Si O Si Si O Si Si Si O O O O O O O O O O O Hf Hf O Hf Hf O O O O O O O O O O O O O Hf O Hf O Hf O O O Hf O O O O Hf O O O O O Hf O Hf O Hf Hf Hf Hf Hf Hf Hf Hf O O O Hf Hf O O Hf O O O Hf O Hf O O P O Lu Lu O O Lu Lu O O P O O O P O O P O O O O", "tags": "101111010100111100110011010010011000100010010101010101110000000101001001112111112221212111222121222222121211122211112212112111112122122222221112111111111111111111111111", "positions_angstrom": [[0.991, 1.935, 10.0], [8.316, 8.392, 5.597], [4.843, 3.948, 11.896], [1.381, 0.472, 12.149], [1.183, 2.019, 11.608], [8.741, 4.734, 12.393], [6.318, 6.711, 5.418], [4.008, 2.518, 11.886], [1.421, 1.264, 5.672], [6.637, 0.486, 10.464], [6.534, 1.057, 6.097], [5.37, 5.598, 6.11], [4.661, 9.327, 10.429], [4.437, 5.07, 9.648], [8.924, 8.806, 11.566], [10.361, 2.642, 12.278], [9.181, 1.003, 5.738], [1.27, 0.757, 8.969], [6.299, 0.275, 13.184], [7.799, 2.253, 11.963], [0.269, 9.429, 5.873], [5.67, 9.144, 5.905], [8.444, 7.42, 12.371], [3.276, 7.409, 9.32], [2.613, 5.385, 7.713], [6.671, 5.696, 11.124], [7.86, 4.992, 8.274], [8.038, 2.604, 7.455], [5.081, 5.342, 11.11], [3.978, 0.631, 5.873], [2.709, 4.539, 6.329], [9.139, 6.171, 10.23], [3.777, 8.02, 10.756], [3.137, 3.019, 6.626], [5.168, 0.045, 8.17], [8.206, 8.943, 8.497], [8.57, 10.25, 12.136], [0.126, 0.5, 6.256], [1.202, 4.577, 5.736], [2.591, 0.856, 8.042], [2.44, 2.982, 11.787], [9.595, 8.329, 7.918], [6.825, 8.054, 6.179], [4.44, 6.783, 11.576], [2.78, 1.459, 6.541], [4.304, 1.525, 10.533], [8.992, 4.563, 5.935], [8.181, 6.001, 11.547], [10.44, 6.802, 5.944], [4.112, 1.762, 13.267], [10.389, 5.257, 6.417], [1.332, 9.547, 11.375], [3.793, 6.082, 8.554], [0.041, 8.635, 11.844], [9.24, 3.622, 10.081], [7.231, 0.708, 11.988], [3.939, 5.173, 5.441], [8.042, 10.459, 7.931], [7.034, 8.044, 7.808], [0.086, 0.824, 7.868], [4.993, 6.322, 7.51], [9.786, 8.22, 6.303], [7.77, 4.099, 6.924], [8.31, 8.766, 10.085], [9.235, 4.966, 9.144], [5.151, 0.271, 9.84], [6.305, 4.276, 6.266], [5.329, 0.082, 6.547], [9.004, 3.279, 11.669], [7.97, 1.132, 6.82], [10.423, 5.112, 8.052], [1.262, 9.853, 9.788], [9.869, 9.286, 14.755], [9.933, 3.738, 20.938], [5.81, 7.161, 24.528], [10.058, 7.191, 20.914], [4.61, 0.134, 20.901], [4.939, 5.427, 18.672], [1.878, 0.342, 20.197], [4.809, 8.894, 18.848], [8.573, 1.91, 22.766], [1.853, 8.907, 24.154], [4.439, 0.158, 23.055], [1.81, 7.428, 15.015], [9.687, 3.66, 23.055], [5.928, 5.24, 20.424], [5.851, 5.404, 22.572], [10.181, 5.434, 18.977], [7.608, 8.614, 19.555], [7.716, 5.762, 19.754], [8.252, 7.156, 24.58], [3.001, 0.157, 24.579], [3.324, 5.408, 22.766], [1.932, 3.491, 20.291], [0.56, 7.16, 24.526], [9.933, 0.116, 20.954], [5.81, 3.657, 24.53], [0.603, 8.906, 22.569], [3.001, 3.657, 24.582], [1.852, 5.407, 24.154], [8.252, 0.157, 24.578], [7.105, 8.906, 24.155], [0.758, 0.25, 17.234], [1.853, 1.905, 24.154], [2.138, 7.163, 20.71], [0.601, 5.408, 22.568], [3.914, 3.832, 16.718], [0.968, 8.925, 20.402], [4.94, 7.126, 20.803], [3.324, 1.909, 22.766], [8.575, 8.907, 22.765], [8.572, 5.408, 22.764], [9.0, 7.198, 19.116], [7.116, 0.339, 20.564], [4.671, 3.683, 20.928], [9.649, 1.945, 19.086], [8.252, 3.659, 24.582], [5.851, 1.899, 22.572], [3.47, 7.205, 19.057], [0.6, 1.899, 22.57], [3.373, 3.704, 18.542], [2.37, 5.5, 18.825], [7.104, 1.906, 24.156], [5.91, 9.061, 20.479], [9.868, 0.383, 15.762], [1.037, 5.392, 20.444], [0.691, 1.938, 20.459], [8.81, 3.878, 19.165], [4.438, 3.659, 23.058], [5.766, 1.904, 20.398], [3.001, 7.157, 24.58], [5.852, 8.905, 22.572], [4.415, 1.964, 18.942], [9.689, 0.158, 23.053], [7.104, 5.407, 24.156], [3.324, 8.908, 22.765], [0.561, 3.659, 24.524], [4.439, 7.159, 23.055], [5.811, 0.159, 24.528], [0.56, 0.158, 24.526], [7.18, 1.502, 18.236], [8.677, 0.034, 19.331], [6.999, 5.525, 15.697], [9.689, 7.158, 23.053], [2.218, 8.725, 18.778], [3.642, 7.241, 16.837], [8.397, 5.614, 16.29], [8.592, 4.349, 17.175], [4.989, 5.496, 16.321], [3.429, 0.019, 18.7], [4.099, 6.416, 14.622], [8.384, 10.208, 17.18], [4.731, 0.316, 14.575], [10.408, 7.414, 14.239], [6.016, 0.409, 16.286], [9.462, 5.812, 15.202], [3.322, 7.546, 15.299], [8.199, 1.626, 15.801], [2.556, 8.557, 11.688], [7.088, 3.422, 20.134], [7.325, 0.877, 16.842], [0.942, 1.758, 15.404], [1.795, 2.426, 17.818], [1.721, 1.379, 16.683], [3.825, 8.927, 14.896], [8.501, 6.882, 17.184], [3.107, 0.766, 16.486], [10.049, 8.976, 18.966]]}, "structure_after_r2SCAN": {"cell_angstrom": [10.5, 10.5, 30.0], "elements": "O O O O Si O O Si O O O Si O O Si O O Si O O O O O O O O O O Si O Si O Si O O Si O Si O O O O Si O Si O O Si O O Si Si Si O O Si O O O O O Si Si O Si Si O Si Si Si O O O O O O O O O O O Hf Hf O Hf Hf O O O O O O O O O O O O O Hf O Hf O Hf O O O Hf O O O O Hf O O O O O Hf O Hf O Hf Hf Hf Hf Hf Hf Hf Hf O O O Hf Hf O O Hf O O O Hf O Hf O O P O Lu Lu O O Lu Lu O O P O O O P O O P O O O O", "tags": "101111010100111100110011010010011000100010010101010101110000000101001001112111112221212111222121222222121211122211112212112111112122122222221112111111111111111111111111", "positions_angstrom": [[1.036, 1.954, 9.992], [8.316, 8.392, 5.597], [4.913, 3.976, 11.836], [1.381, 0.483, 12.152], [1.237, 2.034, 11.593], [8.682, 4.746, 12.364], [6.318, 6.711, 5.418], [4.138, 2.529, 11.794], [1.421, 1.264, 5.672], [6.729, 0.468, 10.356], [6.534, 1.057, 6.097], [5.37, 5.598, 6.11], [4.665, 9.376, 10.41], [4.454, 5.079, 9.633], [8.996, 8.773, 11.52], [10.44, 2.698, 12.299], [9.181, 1.003, 5.738], [1.27, 0.757, 8.969], [6.726, 0.163, 13.034], [7.896, 2.281, 11.837], [0.269, 9.429, 5.873], [5.67, 9.144, 5.905], [8.349, 7.492, 12.323], [3.273, 7.429, 9.299], [2.613, 5.385, 7.713], [6.67, 5.776, 11.126], [7.86, 4.992, 8.274], [8.038, 2.604, 7.455], [5.102, 5.391, 11.086], [3.978, 0.631, 5.873], [2.709, 4.539, 6.329], [9.132, 6.177, 10.218], [3.788, 8.06, 10.721], [3.137, 3.019, 6.626], [5.168, 0.045, 8.17], [8.206, 8.943, 8.497], [8.896, 10.347, 11.854], [0.126, 0.5, 6.256], [1.202, 4.577, 5.736], [2.591, 0.856, 8.042], [2.544, 2.903, 11.833], [9.595, 8.329, 7.918], [6.825, 8.054, 6.179], [4.409, 6.81, 11.527], [2.78, 1.459, 6.541], [4.386, 1.583, 10.42], [8.992, 4.563, 5.935], [8.185, 6.054, 11.543], [10.44, 6.802, 5.944], [4.443, 1.721, 13.105], [10.389, 5.257, 6.417], [1.326, 9.55, 11.372], [3.793, 6.082, 8.554], [0.112, 8.52, 11.79], [9.345, 3.639, 10.072], [7.488, 0.711, 11.787], [3.939, 5.173, 5.441], [8.042, 10.459, 7.931], [7.034, 8.044, 7.808], [0.086, 0.824, 7.868], [4.993, 6.322, 7.51], [9.786, 8.22, 6.303], [7.77, 4.099, 6.924], [8.327, 8.722, 10.063], [9.235, 4.966, 9.144], [5.214, 0.292, 9.804], [6.305, 4.276, 6.266], [5.329, 0.082, 6.547], [9.082, 3.342, 11.653], [7.97, 1.132, 6.82], [10.423, 5.112, 8.052], [1.269, 9.86, 9.791], [10.621, 9.692, 14.415], [11.19, 3.882, 20.263], [7.129, 7.288, 23.854], [11.29, 7.268, 20.211], [5.94, 0.253, 20.218], [6.095, 5.482, 18.067], [3.117, 0.466, 19.554], [6.102, 8.96, 18.201], [9.892, 2.036, 22.092], [3.172, 9.033, 23.481], [5.758, 0.284, 22.381], [2.726, 7.416, 14.817], [11.005, 3.786, 22.381], [7.194, 5.38, 19.778], [7.17, 5.531, 21.898], [11.382, 5.475, 18.309], [8.947, 8.648, 18.92], [8.859, 5.86, 18.784], [9.571, 7.282, 23.907], [4.319, 0.284, 23.905], [4.643, 5.535, 22.093], [3.168, 3.62, 19.754], [1.878, 7.286, 23.853], [11.233, 0.163, 20.283], [7.129, 3.784, 23.856], [1.921, 9.032, 21.896], [4.32, 3.784, 23.909], [3.171, 5.534, 23.481], [9.57, 0.283, 23.905], [8.424, 9.033, 23.482], [1.299, 0.547, 16.784], [3.172, 2.032, 23.481], [3.397, 7.295, 20.114], [1.92, 5.535, 21.894], [5.003, 3.818, 16.214], [2.25, 9.029, 19.744], [6.243, 7.254, 20.173], [4.642, 2.035, 22.092], [9.894, 9.033, 22.092], [9.891, 5.535, 22.091], [10.294, 7.22, 18.362], [8.382, 0.49, 19.638], [5.906, 3.864, 20.235], [10.663, 2.05, 18.58], [9.57, 3.786, 23.908], [7.17, 2.026, 21.899], [4.716, 7.307, 18.486], [1.919, 2.025, 21.897], [4.578, 3.867, 18.087], [3.548, 5.636, 18.245], [8.422, 2.032, 23.483], [7.24, 9.176, 19.788], [10.547, 0.899, 15.157], [2.233, 5.509, 19.797], [1.897, 2.085, 19.765], [9.937, 3.964, 18.549], [5.757, 3.785, 22.385], [7.04, 2.079, 19.702], [4.32, 7.284, 23.906], [7.17, 9.032, 21.898], [5.483, 2.094, 18.438], [11.008, 0.285, 22.38], [8.422, 5.534, 23.483], [4.642, 9.034, 22.091], [1.879, 3.786, 23.85], [5.757, 7.286, 22.382], [7.13, 0.285, 23.854], [1.878, 0.284, 23.853], [8.027, 2.376, 17.583], [10.081, 0.021, 18.623], [8.145, 5.698, 15.31], [11.008, 7.285, 22.379], [3.498, 8.846, 18.158], [4.777, 7.195, 16.367], [9.623, 5.584, 15.589], [9.88, 4.372, 16.487], [6.082, 5.467, 15.74], [4.727, 0.121, 18.134], [4.993, 6.434, 14.132], [9.139, 10.772, 16.717], [5.285, 0.444, 14.436], [11.237, 7.66, 14.312], [6.706, 0.753, 16.099], [10.469, 5.69, 14.386], [4.257, 7.528, 14.904], [8.758, 2.004, 15.144], [2.594, 8.612, 11.711], [8.366, 3.65, 19.788], [8.043, 1.4, 16.389], [1.808, 2.03, 15.03], [2.667, 2.56, 17.449], [2.441, 1.533, 16.343], [4.668, 8.943, 14.54], [10.031, 6.96, 16.272], [3.749, 0.746, 16.201], [11.364, 8.958, 18.242]]}, "run_times": ["melt and quench of 2 cells with the learned potential PET-MAD, 64 runs (168 atoms): 2,691 to 5,800 s each on 4 vCPUs (AMD EPYC, Intel Xeon).", "r²SCAN relaxation, 128 runs (168 atoms): 142 to 1,393 s each on 16 vCPUs (AMD EPYC, Intel Xeon).", "HSE06 single point, 4 runs (168 atoms): 432 to 876 s each on 16 vCPUs (AMD EPYC, Intel Xeon)."]}